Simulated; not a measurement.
{"material": "a (001) superlattice of rutile TiO₂ and SnO₂, with 2 and 1 planes of cations in turn, stress-free", "wanted": "its permittivity, soft modes and gap, as a capacitor's dielectric", "series": ["a (hkl) superlattice of rutile TiO₂ and SnO₂, with 2 and 1 planes of cations in turn, stress-free: the layers' plane changes", "a (001) superlattice of rutile TiO₂ and SnO₂, stress-free: the number of planes of each changes", "a (001) superlattice of rutile TiO₂ and another oxide, with 2 and 1 planes of cations in turn, stress-free: that oxide changes"], "method": "Plane-wave PAW DFT in VASP 6.6.1 (a patched build, r10), at 0 K and without spin, in a neutral periodic cell, Ti₈Sn₄O₂₄. It has a cutoff of 600 eV, mostly the GW potentials, a correction for Pulay stress, and 8 k-points, moved a quarter of a step off Γ. The learned potential PET-MAD searched for distortions from 34 shaken starts, and PBEsol relaxed its lowest 3 minima and went on from the lowest. Each functional relaxed the atoms and the lattice itself, and went on downhill wherever a vibration at Γ was unstable, alone or with a strain, whose stiffness was taken from the learned potential. So only distortions with this cell's period were tried. Force constants are by central differences: along all 105 directions in PBEsol, and along the soft and polar ones (17 in r²SCAN+rVV10 and 26 in the LDA) in the others, with PBEsol's between the rest. Optical permittivities and Born charges are by perturbation theory, which VASP doesn't have for meta-GGAs. So each permittivity that is labelled r²SCAN+rVV10 has that functional's structure and forces, but PBEsol's optical part and Born charges on that structure. For fields of 1 MV/cm, the atoms are relaxed at fixed strain under the field's forces on their zero-field Born charges, with the symmetry that the field leaves. Gaps are on a finer mesh through Γ. A hybrid's is for the r²SCAN+rVV10 structure, as PBEsol's gap there plus the hybrid's change from it on a coarse mesh. The dielectric-dependent hybrid is PBE0 with its share of exact exchange set to 1 over PBEsol's mean optical permittivity there.", "definitions": "Permittivities are relative and at fixed strain, for one domain with classical ions at 0 K, and have no part from moving walls, hopping defects or carriers. a, b and c are the conventional axes of the ideal rutile structure, as this cell deforms them. Where it shears them, values along a, b and c are along the three perpendicular directions that lie nearest to them. A mean is a third of the trace. A numerical range is for every force constant being 0.1 eV/Å² stiffer or softer, and a permittivity is given as over a value where a direction that carries a dipole is too flat to resolve. The permittivity between two fields is the change in electric displacement over the change in field, each applied to the relaxed cell. An axis's soft mode is the lowest transverse vibration that gives at least a tenth of the ions' permittivity along it, or else the one that gives most. Where several give about a tenth, a slight change in the forces can change which that is. A negative frequency is an imaginary one. A polar distortion is one that allows a polarisation which the ions on their ideal sites wouldn't, and may be only a dopant's off-centring. Shifts are from the nearest ideal sites, less the anions' mean shift. Their polarisation has no part from the electrons, and includes that of the atoms that move around a dopant or vacancy, which isn't ferroelectricity. Space groups hold within 0.012 Å, and coordinations are Hoppe's effective ones. A cell's framework is the bonds of the cations on Ti's sites, up to 1.3 times each one's mean length. The cell counts as its phase while it keeps most of the ideal framework's bonds, gains few others, and keeps roughly its shape, so it may be tilted, distorted, or rebuilt around a dopant.", "known_errors": ["Against measurements, where the first method is judged by marks that were set beforehand. In these checks alone, a cell with any polar distortion counts as having a 1/ε of 0, since none of the measured crystals is ferroelectric.", "1/ε of rutile, anatase, SnO₂ and GeO₂ at room temperature, in r²SCAN+rVV10, PBEsol and the LDA: 7 values are off by a mean 27%, 31% and 21%, or with signs −23%, −31% and −19% (mark 20%). That misses.", "1/ε of rutile, titanates and BaZrO₃ under 50 K, in r²SCAN+rVV10, PBEsol and the LDA: 6 values are off by a mean 32%, 49% and 31%, or with signs −27%, −49% and −2.7% (mark 20%). That misses.", "1/ε between undoped oxides or their axes, in r²SCAN+rVV10, PBEsol and the LDA: 20 changes are off by 23%, 24% and 26% of their mean size (mark 50%); the sign is right in 20, 20 and 20 of 20 (mark 80%). That passes. Scored again afterwards, with each polar cell's own permittivity: 20 changes are off by 24%, 26% and 26% of their mean size; the sign is right in 20, 19 and 20 of 20.", "SrTiO₃'s permittivity between ±1 MV/cm at room temperature, from a fit that is probably extrapolated, and which of two directions in rutile a field lowers more, in r²SCAN+rVV10, PBEsol and the LDA: 1 value is off by 39%, 54% and 17%, or with signs 39%, 54% and 17% (mark 30%); the sign is right in 1, 1 and 1 of 1 (mark 100%). That misses.", "Undoped oxides' soft modes at room temperature, in r²SCAN+rVV10, PBEsol and the LDA: 11 values are off by a mean 17%, 27% and 15%, or with signs −14%, −27% and −9% (mark 15%). That misses.", "Undoped oxides' lattice constants at room temperature, in r²SCAN+rVV10, PBEsol and the LDA: 12 values are off by a mean 0.2%, 0.3% and 1.2%, or with signs −0.2%, −0.3% and −1.2% (mark 0.5%). That passes.", "Undoped oxides' optical permittivity, which for the first method is PBEsol's on its structure, in r²SCAN+rVV10, PBEsol and the LDA: 7 values are off by a mean 15%, 16% and 15%, or with signs 15%, 16% and 15% (mark 10%). That misses.", "Undoped oxides' gaps, mostly optical ones, in HSE06, the dielectric-dependent hybrid, r²SCAN+rVV10, PBEsol and the LDA: 18 values are off by a mean 8%, 6%, 29%, 42% and 40%, or with signs −2.6%, 3.0%, −29%, −42% and −40% (mark 10%); 11 changes are off by 38%, 20%, 38%, 48% and 43% of their mean size (mark 50%); the sign is right in 10, 11, 10, 9 and 10 of 11 (mark 80%). That passes.", "No superlattice has a check against measurements.", "Undoped rutile TiO₂ is much too soft here. Its permittivity in r²SCAN+rVV10 is about 270 along a and 440 along c, against a measured 90 and 167 at room temperature, and 115 and 251 at 4 K (Samara and Peercy). So it probably turns polar too readily with strain or dopants. In PBEsol even the stress-free crystal distorts, by its vibration at (½, ½, ¼), which the real one doesn't.", "A ferroelectric cell's permittivity is that of one frozen domain. So a dopant or strain that makes it more polar can lower it here, and yet raise it at room temperature, by bringing the Curie point nearer. No such permittivity has a check against measurements.", "A finer k-mesh moved a soft mode's force constant by up to 0.1 eV/Å² in rutile, anatase and SrTiO₃, which is about 3% of a permittivity of 100, and 30% of one of 1,000. Equivalent axes can differ by as much. Four cases were repeated whole on finer meshes, which moved their gaps by under 1%.", "In the first 63 repeats in Quantum ESPRESSO, with other potentials, PBEsol's 1/ε differed by a median 3%. Soft crystals differed more: KTaO₃'s permittivity was about 330 here and 2,500 there, and BaO's 109 and 75.", "The learned potential slightly favours polar forms. Of the first 135 cells that were searched again from another seed, two ended lower, by 1 and 4 meV per formula unit. "], "doubts": ["Some of these results are doubtful; see the notes after them."], "static_permittivity_normal_to_the_layers": {"r²SCAN+rVV10": 46.6, "PBEsol": 47.4, "LDA": 48.0}, "static_permittivity_along_a_b_c": {"r²SCAN+rVV10": [60.6, 55.6, 46.6], "PBEsol": [59.7, 49.8, 47.4], "LDA": [64.0, 64.0, 48.0]}, "mean_static_permittivity": {"r²SCAN+rVV10": 54.3, "PBEsol": 52.3, "LDA": 58.7}, "optical_permittivity_along_a_b_c": {"PBEsol on the r²SCAN+rVV10 structure": [6.2, 6.14, 7.03], "PBEsol": [6.12, 5.98, 6.96], "LDA": [6.26, 6.26, 7.04]}, "normal to the layers": {"static_permittivity's_numerical_range": {"r²SCAN+rVV10": [46.1, 47.0], "PBEsol": [46.8, 47.9], "LDA": [47.5, 48.5]}, "permittivity_between_fields_of_±1_MV_per_cm": {"r²SCAN+rVV10": 46.5, "PBEsol": 47.3, "LDA": 48.1}, "polarisation_gained_in_each_field_uC_per_cm2": {"r²SCAN+rVV10": [4.03, 4.03], "PBEsol": [4.1, 4.1], "LDA": [4.17, 4.17]}, "energy_stored_in_each_field_J_per_cm3": {"r²SCAN+rVV10": [2.01, 2.01], "PBEsol": [2.05, 2.05], "LDA": [2.08, 2.08]}}, "soft_mode_along_a_b_c_per_cm": {"r²SCAN+rVV10": [192, 198, 232], "PBEsol": [185, 197, 217], "LDA": [189, 189, 279]}, "its_share_of_the_ions'_permittivity": {"r²SCAN+rVV10": [0.89, 0.87, 0.19], "PBEsol": [0.85, 0.77, 0.26], "LDA": [0.89, 0.89, 0.93]}, "the_cell's_lowest_and_highest_optical_vibration_per_cm": {"PBEsol": [62, 772]}, "gap_eV": {"r²SCAN+rVV10": 2.09, "PBEsol": 1.63, "LDA": 1.53, "HSE06": 3.33, "dielectric-dependent hybrid": 3.13}, "dielectric-dependent_hybrid's_share_of_exact_exchange": 0.155, "space_group": {"r²SCAN+rVV10": "P2_1/c", "PBEsol": "P2_1/c", "LDA": "P2_1/c"}, "a_b_c_A": {"r²SCAN+rVV10": [4.643, 4.642, 3.037], "PBEsol": [4.66, 4.659, 3.033], "LDA": [4.615, 4.615, 3.009]}, "angles_deg": {"r²SCAN+rVV10": [90.0, 89.9, 90.0], "PBEsol": [90.0, 89.9, 90.0], "LDA": [90.0, 90.0, 90.0]}, "volume_per_formula_unit_A3": {"r²SCAN+rVV10": 32.73, "PBEsol": 32.92, "LDA": 32.04}, "mean_polar_shift_of_Ti_along_a_b_c_A": {"r²SCAN+rVV10": [0.0, 0.0, 0.0], "PBEsol": [0.0, 0.0, 0.0], "LDA": [0.0, 0.0, 0.0]}, "what_explains_them_in_r²SCAN+rVV10": {"by_element": {"Ti": {"mean_bond_A": 1.959, "shortest_bond_A": 1.918, "coordination": 5.9, "largest_shift_A": 0.07, "mean_PBEsol_born_charge_along_a_b_c_e": [6.06, 5.97, 7.0]}, "Sn": {"mean_bond_A": 2.053, "shortest_bond_A": 2.049, "coordination": 6.0, "largest_shift_A": 0.0, "mean_PBEsol_born_charge_along_a_b_c_e": [4.64, 4.62, 5.07]}, "O": {"largest_shift_A": 0.07, "mean_PBEsol_born_charge_along_a_b_c_e": [-2.79, -2.76, -3.18]}}, "framework's_bonds": {"ideal": 72, "lost": 0, "new": 0}, "valence_edge": {"over_the_mean_potential_at_the_oxygen_cores_eV": 122.75, "elements'_shares": {"O": 1.0}}, "conduction_edge": {"over_the_mean_potential_at_the_oxygen_cores_eV": 124.83, "elements'_shares": {"Ti": 0.81, "Sn": 0.12, "O": 0.07}}}, "changes": {"from": "rutile TiO₂, stress-free", "1000 over the mean static permittivity": {"r²SCAN+rVV10": 15.3, "PBEsol": 17.0, "LDA": 12.9, "methods_agree_on_the_sign": "yes"}, "the gap, in eV": {"r²SCAN+rVV10": -0.12, "PBEsol": -0.24, "LDA": -0.31, "HSE06": -0.07, "dielectric-dependent hybrid": 0.13, "methods_agree_on_the_sign": "no"}}, "r²SCAN+rVV10_structure": {"cell_A": [[4.643, 0.0, 0.002], [0.0, 4.642, 0.0], [0.008, 0.0, 18.219]], "fractional_positions": {"Ti": "0.9979 0.0139 0.9996; 0.5021 0.5139 0.0838; 0.4979 0.4861 0.2496; 0.0021 0.9861 0.3338; 0.9979 0.0139 0.4996; 0.5021 0.5139 0.5838; 0.4979 0.4861 0.7496; 0.0021 0.9861 0.8338", "Sn": "0.0000 0.0000 0.1667; 0.5000 0.5000 0.4167; 0.0000 0.0000 0.6667; 0.5000 0.5000 0.9167", "O": "0.2995 0.2996 0.0033; 0.7000 0.7003 0.0034; 0.2005 0.7996 0.0801; 0.8000 0.2003 0.0799; 0.3122 0.3118 0.1667; 0.6878 0.6882 0.1666; 0.2000 0.7997 0.2534; 0.7995 0.2004 0.2533; 0.3000 0.2997 0.3299; 0.7005 0.7004 0.3301; 0.1878 0.8118 0.4166; 0.8122 0.1882 0.4167; 0.2995 0.2996 0.5033; 0.7000 0.7003 0.5034; 0.2005 0.7996 0.5801; 0.8000 0.2003 0.5799; 0.3122 0.3118 0.6667; 0.6878 0.6882 0.6666; 0.2000 0.7997 0.7534; 0.7995 0.2004 0.7533; 0.3000 0.2997 0.8299; 0.7005 0.7004 0.8301; 0.1878 0.8118 0.9166; 0.8122 0.1882 0.9167"}}, "notes_on_the_results": {"doubts": ["In the LDA a vibration is so flat that the space group, and the directions of any tilts or polarisation, aren't settled."]}, "run_times": ["a search with the learned potential PET-MAD, 3 runs (24 to 36 atoms): 56 to 111 s each on 16 vCPUs (AMD EPYC).", "PBEsol relaxation in VASP, 4 runs (36 atoms): 195 to 384 s each on 32 vCPUs (AMD EPYC).", "PBEsol forces on displaced atoms in VASP, 2 runs (36 atoms): 1,307 to 2,074 s each on 32 vCPUs (AMD EPYC).", "r²SCAN+rVV10 relaxation in VASP (36 atoms): 1,121 s on 32 vCPUs (AMD EPYC).", "PBEsol permittivity and Born charges by perturbation theory in VASP, 2 runs (36 atoms): 1,375 to 1,751 s each on 32 vCPUs (AMD EPYC).", "r²SCAN+rVV10 forces on displaced atoms in VASP, 2 runs (36 atoms): 1,255 to 1,256 s each on 32 vCPUs (AMD EPYC, Intel Xeon).", "r²SCAN+rVV10 relaxation under constant forces in VASP (36 atoms): 1,211 s on 32 vCPUs (AMD EPYC).", "r²SCAN+rVV10 levels on a fine mesh in VASP (36 atoms): 536 s on 32 vCPUs (Intel Xeon).", "PBEsol relaxation under constant forces in VASP (36 atoms): 176 s on 32 vCPUs (Intel Xeon).", "PBEsol levels on a fine mesh in VASP, 2 runs (36 atoms): 518 to 616 s each on 32 vCPUs (AMD EPYC).", "LDA relaxation in VASP (36 atoms): 775 s on 32 vCPUs (AMD EPYC).", "LDA forces on displaced atoms in VASP, 2 runs (36 atoms): 837 to 1,091 s each on 32 vCPUs (AMD EPYC).", "LDA permittivity and Born charges by perturbation theory in VASP (36 atoms): 1,136 s on 32 vCPUs (AMD EPYC).", "LDA relaxation under constant forces in VASP (36 atoms): 1,010 s on 32 vCPUs (AMD EPYC).", "LDA levels on a fine mesh in VASP (36 atoms): 513 s on 32 vCPUs (AMD EPYC).", "HSE06 single point in VASP, 3 runs (24 to 36 atoms): 648 to 1,801 s each on 32 vCPUs (AMD EPYC, Intel Xeon).", "dielectric-dependent hybrid single point in VASP (36 atoms): 1,342 s on 32 vCPUs (AMD EPYC).", "PBEsol relaxation in VASP, 6 runs (24 atoms): 154 to 585 s each on 16 vCPUs (AMD EPYC, Intel Xeon).", "PBEsol forces on displaced atoms in VASP, 9 runs (24 atoms): 512 to 931 s each on 16 vCPUs (AMD EPYC, Intel Xeon).", "r²SCAN+rVV10 relaxation in VASP, 3 runs (24 atoms): 811 to 1,492 s each on 16 vCPUs (AMD EPYC).", "PBEsol permittivity and Born charges by perturbation theory in VASP, 2 runs (24 atoms): 1,226 to 1,533 s each on 16 vCPUs (AMD EPYC).", "r²SCAN+rVV10 forces on displaced atoms in VASP, 4 runs (24 atoms): 730 to 854 s each on 16 vCPUs (Intel Xeon).", "LDA relaxation in VASP, 2 runs (24 atoms): 320 to 877 s each on 16 vCPUs (AMD EPYC).", "LDA forces on displaced atoms in VASP, 2 runs (24 atoms): 286 to 532 s each on 16 vCPUs (AMD EPYC, Intel Xeon).", "PBEsol levels on a fine mesh in VASP, 2 runs (24 atoms): 229 to 295 s each on 16 vCPUs (AMD EPYC, Intel Xeon)."]}